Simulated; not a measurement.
{"formula": "KHg2MnCl8", "space_group": "P-1", "property": "Bader charges", "method": {"name": "r²SCAN+U+rVV10 (U = 1.7 eV on Mn), with Bader's analysis of the density", "program": "our DFT code", "known_error": "In our tests on over 100 crystals, our DFT code's and VASP's mean charges of an element differed by 0.01 e in the median, and by about 0.3 e at most, in perchlorates, where our DFT code's match a calculation with all the electrons."}, "notes": ["Sites are numbered by element in the order of the structure's list, and are given only where an element's atoms differ by 0.05 e or more.", "A Bader charge is not an oxidation state: in a salt it's usually smaller, and in an alloy it also counts how the atoms share the space.", "Our own script averages the atoms' charges, and gives any maximum of the density on a bond between two like atoms of a non-metal or metalloid to those atoms.", "The values leave out spin–orbit coupling.", "The remaining notes are on the crystal's structure and ground state.", "In our tests on five chlorides and bromides, the gap in r²SCAN with a U was up to 1.5 eV too narrow.", "r²SCAN+U+rVV10 can choose the wrong magnetic order, or give one to a crystal that really has none."], "caution": "The crystal's structure or ground state is in some doubt; see the notes after the results.", "structure": {"cell": {"a": 6.326, "b": 6.145, "c": 8.748, "alpha": 112.15, "beta": 92.32, "gamma": 102.2}, "sites": [["K", "1a", 0, 0, 0], ["Hg", "2i", 0.4733, 0.7227, 0.225], ["Mn", "1b", 0, 0, 0.5], ["Cl", "2i", 0.0719, 0.6658, 0.224], ["Cl", "2i", 0.2232, 0.8884, 0.6623], ["Cl", "2i", 0.2925, 0.2682, 0.4801], ["Cl", "2i", 0.4929, 0.284, 0.089]], "relaxed_in": "r²SCAN+U+rVV10 (U = 1.7 eV on Mn)", "starting_structure": "a calculated one from the Alexandria database"}, "values": {"mean_charges_e": {"K": 0.89, "Hg": 0.93, "Mn": 1.6, "Cl": -0.54}, "charges_of_unlike_sites_e": {"Cl1": -0.58, "Cl2": -0.5, "Cl3": -0.54, "Cl4": -0.54}, "mean_basin_volumes_Å3": {"K": 22.4, "Hg": 21.8, "Mn": 9.6, "Cl": 28.7}}, "ground_state": {"method": "r²SCAN+U+rVV10", "program": "our DFT code", "energy_above_hull_meV_per_atom": 45, "magnetic_order": "antiferromagnetic"}, "notes_on_the_results": {"notes": ["The remaining notes are on the crystal's structure and ground state.", "The crystal's relaxation moved far from the starting structure."]}, "run_times": {"this_property": ["Our DFT code, r²SCAN+U+rVV10 single point with Bader charges (24 atoms, 72 k-points, spin-polarised): 98 s on 16 vCPUs (Intel Xeon)."]}}